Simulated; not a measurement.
{"formula": "TmTaO4", "space_group": "P2/c", "property": "surface energy and band edges", "of": {"face": "(0 0 1)", "termination": "half a plane of O, with half a plane of O at 0.08 Å and O at 0.53 Å beneath it as cut"}, "method": {"name": "r²SCAN on a slab, with HSE06 for the band edges that are marked so", "program": "our DFT code", "known_error": "In our tests on ten faces, ionisation energies were on average 0.4 eV off in HSE06 and 0.8 in r²SCAN, and up to 1.1 and 1.7 too low (MgO), and seven faces' affinities 0.3 and 0.4 eV off on average, and up to 0.9 and 1.2; the surface energy is untested."}, "notes": ["The band edges are the crystal's own, and leave out the face's states in the gap.", "The cut isn't flat, but goes round some atoms.", "The cut breaks 14.7 Tm–O (2.25 to 2.49 Å) and 7.3 Ta–O (1.97 to 2.21 Å) bonds per nm², for the two new faces together.", "The band edges leave out the 4f levels of Tm, which may really lie in the gap and set the ionisation energy or the affinity.", "The slab is bare and stoichiometric. A learned potential (PET-OMat) chose its cut and starting positions, from which r²SCAN relaxed it, with its middle held. A reconstruction may have been missed.", "The values leave out spin–orbit coupling.", "The remaining notes are on the crystal's structure and ground state.", "Tm is calculated as trivalent, with its 4f electrons held in the core, so their moment and levels are left out. Its PAW file is pslibrary's, regenerated with an added f projector that was set by agreement with VASP.", "Tm's empty 4f level may really lie below the conduction band, and narrow the gap.", "The gap in r²SCAN is usually too narrow, unless a real 4f level lies inside it.", "The ground state's values with spin–orbit coupling are our DFT code's without it, plus the changes that VASP finds in r²SCAN, since our DFT code can't add it with our PAW files that hold 4f electrons in the core."], "caution": "Some of these results are doubtful; see the notes after them.", "values": {"surface_energy_J_per_m2": 1.38, "ionisation_energy_eV": 8.05, "electron_affinity_eV": 3.45, "ionisation_energy_hse06_eV": 8.84, "electron_affinity_hse06_eV": 3.12, "gap_at_face_eV": 4.34, "filled_surface_states_above_valence_top_eV": 0.26, "tensile_surface_stress_averaged_over_directions_N_per_m": 2.1, "outer_atoms_move_out_from_slab_middle_A": {"O": -0.33}}, "structure": {"cell": {"a": 5.058, "b": 5.388, "c": 5.244, "beta": 96.21}, "sites": [["Tm", "2e", 0, 0.2339, 0.25], ["Ta", "2f", 0.5, 0.6988, 0.25], ["O", "4g", 0.2485, 0.0793, 0.5942], ["O", "4g", 0.2647, 0.437, 0.9923]], "relaxed_in": "r²SCAN", "starting_structure": "a calculated one from the Materials Project", "slab": {"atoms": 72, "thickness_A": 15.6, "surface_cell": {"a": 5.06, "b": 10.78, "gamma": 90.0}}}, "ground_state": {"method": "r²SCAN", "program": "our DFT code", "energy_above_hull_meV_per_atom": 0, "magnetic_order_without_4f_moments": "none"}, "notes_on_the_results": {"notes": ["The surface stress isn't converged with thickness: a thinner slab gives 1.7 N/m.", "Another cut of this face gives 1.35 J/m²."]}, "run_times": {"this_property": ["The learned potential PET-OMat, first guess at the structure, which DFT may not use (12 atoms): 9 s on 4 vCPUs (Intel Xeon).", "The learned potential PET-OMat, screening and relaxations of candidate slabs, 3 runs (at most 128 atoms): from 1.9 min (1 face) to 5.5 min (12 faces) on 16 vCPUs, summing to 9.6 min.", "Our DFT code, r²SCAN relaxation in a fixed cell (24 atoms, 16 k-points, cell with vacuum, 6 steps): 29 s on 4 vCPUs (AMD EPYC 9R45).", "Our DFT code, r²SCAN relaxation in a fixed cell, 7 runs (cell with vacuum): from 13 s (24 atoms, 12 k-points, 9 steps) to 58 s (72 atoms, 8 k-points, 7 steps) on 16 vCPUs (AMD EPYC), summing to 3.5 min.", "Our DFT code, r²SCAN single point, 10 runs: from 4 s (12 atoms, 80 k-points) to 38 s (36 atoms, 16 k-points, cell with vacuum) on 4 vCPUs, summing to 3.1 min.", "Our DFT code, r²SCAN single point, 6 runs (cell with vacuum): from 13 s (48 atoms, 6 k-points) to 24 s (72 atoms, 8 k-points) on 16 vCPUs (AMD EPYC), summing to 1.8 min.", "Our DFT code, r²SCAN single point with band energies, 4 runs (cell with vacuum): from 22 s (36 atoms, 16 k-points, bands at 38 k-points) to 53 s (72 atoms, 8 k-points, bands at 22 k-points) on 16 vCPUs (AMD EPYC), summing to 2.5 min.", "Our DFT code, r²SCAN single point with band energies, 2 runs (12 atoms, bands at 1 k-point): 8 s (40 k-points) and 8 s (54 k-points) on 4 vCPUs (AMD EPYC).", "Our DFT code, HSE06 single point with band energies (12 atoms, 40 k-points, bands at 4 k-points): 61 s on 16 vCPUs (AMD EPYC).", "Our DFT code, HSE06 single point, 4 runs (cell with vacuum): from 1.8 min (24 atoms, 9 k-points) to 19 min (48 atoms, 6 k-points) on 16 vCPUs (AMD EPYC), summing to 31 min.", "Together these used 13 vCPU-hours.", "These runs were for 4 cuts of its faces together."]}}